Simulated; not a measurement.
{"formula": "TiTaMoRu", "space_group": "F-43m", "property": "relaxed structure and formation energy", "method": {"name": "r²SCAN", "program": "dft", "known_error": "On alloys and other crystals with few anions or none in our tests, it missed measured formation enthalpies by 0.05 eV per atom and volumes by 1.5% on average. Its competing phases and elements may have used any of our builds. Put on one zero, their energies agreed within 0.13 meV per atom in nine of ten, but about one magnetic run in fifty ended in another state."}, "notes": ["A learned potential took the relaxation's first steps, and DFT finished it. No distortion of lower symmetry was looked for, except any that an order of spins or orbitals brings, so the crystal may be unstable against one.", "The values with spin–orbit coupling rest on a further run, with no atom moved. All the others leave it out.", "The hull is built from a list of measured and predicted phases of these elements, in the same method. Most of those were relaxed by a learned potential and then loosely by DFT, which in a few left the potential's cell as it was.", "In our tests the cohesive energies of 22 transition metals missed by 0.4 eV per atom on average, and a compound carries its elements' errors in proportion.", "The states at the Fermi level are averaged over about 0.1 eV.", "Our list of phases has no other structure of this formula, so none was compared."], "structure": {"cell": {"a": 6.29}, "sites": [["Ti", "4a", 0, 0, 0], ["Ta", "4b", 0.5, 0.5, 0.5], ["Mo", "4c", 0.25, 0.25, 0.25], ["Ru", "4d", 0.75, 0.75, 0.75]], "relaxed_in": "r²SCAN", "before_relaxation": {"source": "a calculated one from the Alexandria database", "space_group": "F-43m", "cell": {"a": 6.32}, "sites": [["Ti", "4a", 0, 0, 0], ["Ta", "4b", 0.5, 0.5, 0.5], ["Mo", "4c", 0.25, 0.25, 0.25], ["Ru", "4d", 0.75, 0.75, 0.75]]}}, "values": {"formation_energy_eV_per_atom": -0.438, "energy_above_hull_meV_per_atom": 80, "cohesive_energy_eV_per_atom": 6.58, "band_gap_eV": 0.0, "states_at_fermi_level_per_eV_per_atom": 0.87, "unenhanced_sommerfeld_coefficient_mJ_per_K2_per_mol_of_atoms": 2.04, "density_g_per_cm3": 11.37, "volume_Å3_per_atom": 15.55, "magnetic_order": "none", "formation_energy_with_spin_orbit_eV_per_atom": -0.441, "band_gap_with_spin_orbit_eV": 0.0, "states_at_fermi_level_with_spin_orbit_per_eV_per_atom": 0.85, "dimensions_of_bonding": 3, "is_polar": false, "nearest_neighbours_Å": {"Ta–Mo": 2.72, "Ti–Mo": 2.72, "Ti–Ru": 2.72}, "neighbours": {"Ti": "4 Ru at 2.72 Å, 4 Mo at 2.72 Å and 6 Ta at 3.14 Å", "Ta": "4 Mo at 2.72 Å, 4 Ru at 2.72 Å and 6 Ti at 3.14 Å", "Mo": "4 Ti at 2.72 Å, 4 Ta at 2.72 Å and 6 Ru at 3.14 Å", "Ru": "4 Ti at 2.72 Å, 4 Ta at 2.72 Å and 6 Mo at 3.14 Å"}, "lowest_mixture_of_other_formulas": [{"formula": "TaMo", "space_group": "Pm-3m", "share_of_atoms": 0.5, "formation_energy_eV_per_atom": -0.199, "structure_is_from": "OQMD"}, {"formula": "TiRu", "space_group": "Pm-3m", "share_of_atoms": 0.5, "formation_energy_eV_per_atom": -0.839, "structure_is_from": "the Materials Project"}], "energy_above_that_mixture_meV_per_atom": 80}, "notes_on_the_results": {"notes": ["The formation energy is relative to ω-Ti (lower in r²SCAN than its usual form), bcc Ta, bcc Mo and hcp Ru.", "No lower state came from starting with parallel or opposed spins."]}, "run_times": {"relaxation_and_ground_state": ["The learned potential PET-MAD, first guess at the structure, which DFT may not use (4 atoms): 13 s on 4 vCPUs (AMD EPYC).", "r²SCAN single point, 14 runs: from 6 s (4 atoms, 5×5×5 k-mesh, spin-polarised) to 13 s (8 atoms, 256 k-points, spin-polarised, light settings) on 4 vCPUs (AMD EPYC), summing to 1.9 min.", "r²SCAN relaxation, 2 runs (4 atoms): 12 s (9×9×9 k-mesh, 5 steps) and 16 s (15×15×15 k-mesh, 4 steps) on 4 vCPUs (AMD EPYC).", "r²SCAN single point with band energies (4 atoms, 9×9×9 k-mesh, bands at 132 k-points): 10 s on 4 vCPUs (AMD EPYC).", "r²SCAN single point with density of states (4 atoms, 13×13×13 k-mesh): 10 s on 4 vCPUs (AMD EPYC).", "r²SCAN+SOC single point with density of states (4 atoms, 13×13×13 k-mesh): 11 s on 16 vCPUs (AMD EPYC).", "Together these used 15 vCPU-minutes."]}}